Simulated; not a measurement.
{"formula": "K2AgYCl6", "space_group": "P2_1/c", "property": "electric field gradients and quadrupole couplings", "method": {"name": "r²SCAN+rVV10", "program": "dft", "known_error": "In our tests on 74 crystals, 83 quadrupole couplings of various elements lay typically 10% from the measured ones, and within 25% four times in five, though small ones can be far off."}, "notes": ["The gradients are for atoms at rest. Vzz is the tensor's principal value of largest size. A coupling is the size of eQVzz/h, for the isotope's tabulated quadrupole moment Q (Stone, IAEA, INDC(NDS)-0833, 2021). A site's number counts its element's sites in the structure's order.", "The remaining notes are on the crystal's structure and ground state.", "r²SCAN+rVV10 puts Cu's and Ag's filled d levels too high, so such a compound's gap is typically 1 to 2 eV too narrow, and can close."], "caution": "Some of these results are doubtful; see the notes after them.", "structure": {"cell": {"a": 7.039, "b": 7.545, "c": 12.23, "beta": 123.69}, "sites": [["K", "4e", 0.2179, 0.0816, 0.7485], ["Ag", "2a", 0, 0, 0], ["Y", "2d", 0.5, 0, 0.5], ["Cl", "4e", 0.1438, 0.187, 0.45], ["Cl", "4e", 0.2677, 0.703, 0.4492], ["Cl", "4e", 0.357, 0.0255, 0.2515]], "relaxed_in": "r²SCAN+rVV10", "starting_structure": "a calculated one from the Alexandria database"}, "values": {"sites": {"K": {"Vzz_1e21_V_per_m2": -0.7, "asymmetry": 0.25, "isotope": "39K", "quadrupole_coupling_size_MHz": 1.02, "highest_NQR_line_MHz": 0.514}, "Ag": {"Vzz_1e21_V_per_m2": -1.77, "asymmetry": 0.89}, "Y": {"Vzz_1e21_V_per_m2": 0.68, "asymmetry": 0.4}, "Cl1": {"Vzz_1e21_V_per_m2": 5.07, "asymmetry": 0.1, "Vzz_axis": "at 19° to its shortest bond (to Y)", "isotope": "35Cl", "quadrupole_coupling_size_MHz": 10.0, "highest_NQR_line_MHz": 5.02}, "Cl2": {"Vzz_1e21_V_per_m2": 5.38, "asymmetry": 0.11, "Vzz_axis": "at 12° to its shortest bond (to Y)", "isotope": "35Cl", "quadrupole_coupling_size_MHz": 10.6, "highest_NQR_line_MHz": 5.32}, "Cl3": {"Vzz_1e21_V_per_m2": 5.61, "asymmetry": 0.34, "Vzz_axis": "at 20° to its shortest bond (to Y)", "isotope": "35Cl", "quadrupole_coupling_size_MHz": 11.1, "highest_NQR_line_MHz": 5.64}}}, "ground_state": {"method": "r²SCAN+rVV10", "program": "dft", "energy_above_hull_meV_per_atom": 23, "magnetic_order": "none"}, "notes_on_the_results": {"notes": ["By Löwdin's projections, Cl1's p orbital along the axis of Vzz holds 1.81 electrons, and the two across it 1.90 each on average; Cl2's p orbital along the axis of Vzz holds 1.80 electrons, and the two across it 1.90 each on average; Cl3's p orbital along the axis of Vzz holds 1.80 electrons, and the two across it 1.90 each on average. These counts move charge from anions to cations, so they compare only between sites with like neighbours, and to about 0.03 electron. In our tests an imbalance of under 0.2 electron followed the gradient poorly.", "Where the asymmetry is near 1, Vzz's sign and axis say little."]}, "run_times": {"this_property": ["r²SCAN+rVV10 single point with electric field gradients (20 atoms, 72 k-points): 8 s on 16 vCPUs (AMD EPYC).", "r²SCAN+rVV10 single point (20 atoms, 72 k-points): 21 s on 16 vCPUs (Intel Xeon).", "Together these used 7.7 vCPU-minutes."]}}